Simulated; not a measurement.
{"subject": "Diffusion of one Os adatom on monolayer 1T-ZrS₂", "series": ["Adatoms on monolayer 1T-ZrS₂, in which the adatom changes", "Os adatoms on free-standing monolayers, in which the monolayer changes"], "substrate": "The cell has Zr₁₆S₃₂ and one adatom, in 14.71 × 14.71 Å at 60°, and is 18.4 Å high. The sheet is free-standing, with no atom held, and its unstrained r²SCAN+rVV10 lattice constant is 3.678 Å. The clean slab was relaxed in each semilocal method, also from one random shake, which found nothing lower by over 0.02 eV.", "method": {"r²SCAN+rVV10": "Plane-wave PAW in the DFT code, with a cutoff of 570 eV (the middle of a smooth one), 2 × 2 k-points centred on Γ, Gaussian smearing of 0.01 eV extrapolated to zero, and a dipole correction. Spin is collinear, with a free moment. Each site and saddle is converged to 0.03 eV/Å on DFT's own forces, and each saddle's DFT curvature along its path is negative or nearly zero, unless a doubt says otherwise. Forces had an SCF tolerance of 1e-6 eV an atom, which is looser than the default. Each energy had the default, and the program's search for lower electronic states.", "rev-vdW-DF2": "Converged in the same way at its own lattice constant (-0.4%), with a cutoff of 420 eV. r²SCAN+rVV10's points didn't give its barriers, so it had a search of its own, from those paths.", "PBEsol": "Converged in the same way at its own lattice constant (-1.2%), with a cutoff of 420 eV. r²SCAN+rVV10's points didn't give its barriers, so it had a search of its own, from those paths.", "HSE06+D3(BJ)": "Single points on r²SCAN+rVV10's structures, at 420 eV, with the search for lower electronic states. D3 has its published weights, under which its coefficients can jump along a path, so the barriers are HSE06's without it. Only each route's highest saddle was repeated.", "search": "The learned potential PET-MAD-S v1.6.0 and then PET-OMat-S v1.0.0, corrected to this case's 24 r²SCAN+rVV10 points, proposed the structures. From 8 unlike places it found 3 sites and traced 3 paths between sites. Exchange with the surface's atoms isn't covered. Every energy here is DFT's, but which sites a saddle joins, and the stability of each point in other directions, rest on that corrected potential.", "left_out": "The energies have no zero-point or thermal part, and no spin–orbit coupling. The cell is neutral, and the surface has no defects but those named."}, "known_errors": ["Against 87 measured barriers on flat faces, mostly of metals, r²SCAN+rVV10's median error is 26% (0.08 eV), more often too high than too low, which misses our mark of 20%. Between cases that share an adatom or a substrate and differ by over 0.1 eV, it has the right order in 169 of 186 pairs, with a mean error of 47% of the mean difference. The measurements have errors too, and those of different laboratories sometimes differ severalfold. Only 9 of them aren't on metals (Ge(001), Si(001), TiO2(110), graphene), and there the median error is 31% (0.09 eV), or 26% in PBEsol.", "Against 26 measured adsorption energies of metal atoms, nearly all on metals, r²SCAN+rVV10's median error is 26% (0.53 eV; always guessing the measured median gives 15%), and it binds too strongly in 21. That misses our mark of 10%.", "A harder search from other starts, begun on another potential, was made for 10 random cases of this sort. It changed 1 of 8 barriers by over 0.03 eV (+0.03 eV), and 1 more had a value in only one of the searches. Rearranged structures are only met by chance, and it met one over 0.1 eV below the usual search's lowest in none of those cases. In one its lowest site was 0.4 eV (15%) higher.", "In 5 random cases on sheets, a wider cell changed barriers by a mean of 0.01 eV (2% of their mean size) and at most 0.02 eV, and adsorption energies by a mean of 0.03 eV (1% of their mean size) and at most 0.08 eV. In 1 case the larger cell gave no barrier."], "meanings": "An adsorption energy is from the clean slab and the free atom, and is negative where the atom binds. A barrier for hopping is the highest saddle on the lowest route that was found from the adatom's lowest site to a copy of it, less that site's energy. A structure counts as rearranged, and not as a site, if an atom of the slab has left its place, or if the adatom lies over 2 Å below where it would touch the slab from above (by covalent radii).", "doubts": ["Some of these results are doubtful; see the notes after them."], "energies_eV": {"barrier for hopping, in the easiest direction": {"r²SCAN+rVV10": 0.881, "rev-vdW-DF2": 0.72, "PBEsol": 0.722, "HSE06": 0.927}, "adsorption energy": {"r²SCAN+rVV10": -5.392, "rev-vdW-DF2": -5.668, "PBEsol": -6.582, "HSE06+D3(BJ)": -5.185}}, "agreement_between_methods": ["The barrier for hopping spans 0.207 eV among these 4 methods, or 25% of their mean size.", "The adsorption energy spans 1.397 eV among these 4 methods, or 24% of their mean size.", "They agree on the sign of each energy that more than one of them gives."], "rates_per_second": {"about": "At 25, 100, 250 and 400 °C, for crossing one copy of that saddle from the site that its barrier counts from, by transition-state theory with no tunnelling or recrossing. The prefactors haven't been checked against measurements, and an error of 0.1 eV in a barrier changes a rate 49-fold at 25 °C and 5.6-fold at 400 °C.", "hopping, in the easiest direction": {"prefactor": "6.2e12, 7.8e12, 1.1e13, 1.4e13 (assumed to be kT/h, so these rates may be tenfold off or more)", "r²SCAN+rVV10": "8.0e-3, 9.8e0, 3.6e4, 3.6e6", "rev-vdW-DF2": "4.2e0, 1.5e3, 1.3e6, 5.7e7", "PBEsol": "3.9e0, 1.4e3, 1.2e6, 5.5e7", "HSE06": "1.3e-3, 2.3e0, 1.3e4, 1.6e6", "fastest_over_slowest": "3.2e3, 6.2e2, 99, 35"}}, "routes_in_r²SCAN+rVV10": {"barrier for hopping, in the easiest direction": "Routes of this height span the whole plane. On the corrected potential one of them has 3 moves, of 1.4, 1.6 and 1.4 Å, and advances by (1.8, -3.2) Å."}, "sites_and_saddles_in_r²SCAN+rVV10": {"lowest site": {"place": "the site above a chalcogen of the lower plane", "nearest_neighbours_A": "3 S at 2.29, 3 Zr at 2.85", "height_over_the_clean_slab's_outermost_atom_A": 0.56, "most_displaced_atom_of_the_slab": "S, by 0.17 Å", "adatom's_Bader_charge_e": 0.15, "adatom's_Hirshfeld_moment_muB": 1.35, "cell's_moment_muB": 2.0, "highest_filled_and_lowest_empty_level_at_the_sampled_k_points_from_the_vacuum_eV": {"r²SCAN+rVV10": [-6.0, -5.13], "HSE06+D3(BJ)": [-6.3, -4.84]}, "atoms_around_the_adatom_A": "Os 0.00 0.00 0.00; S 1.95 -1.12 -0.44; S -1.95 -1.12 -0.44; S 0.00 2.25 -0.44; Zr 0.00 -2.07 -1.96; Zr -1.79 1.04 -1.96; Zr 1.79 1.04 -1.96; S 0.00 0.00 -3.52"}, "saddle of the hop": {"energy_over_the_lowest_site_eV": 0.881, "nearest_neighbours_A": "1 S at 2.26, 1 S at 2.36, 1 S at 2.38, 1 Zr at 2.56, 1 Zr at 2.68", "height_over_the_clean_slab's_outermost_atom_A": 0.1, "most_displaced_atom_of_the_slab": "S, by 1.00 Å, with its neighbours 1 Os at 2.26, 1 Zr at 2.51, 1 Zr at 2.78 Å", "adatom's_Bader_charge_e": 0.03, "adatom's_Hirshfeld_moment_muB": 0.0, "highest_filled_and_lowest_empty_level_at_the_sampled_k_points_from_the_vacuum_eV": {"r²SCAN+rVV10": [-6.02, -5.16], "HSE06+D3(BJ)": [-6.31, -4.96]}, "adatom's_rough_share_of_the_motion_along_the_path": 0.34, "atoms_around_the_adatom_A": "Os 0.00 0.00 0.00; S -2.18 -0.10 0.59; S 2.32 -0.36 -0.25; S 0.46 2.34 0.07; Zr 0.46 -1.29 -2.16; Zr -1.51 1.68 -1.44; S 0.38 -3.15 -0.27; Zr 2.16 1.72 -1.74; S 0.35 0.94 -3.36; Zr -3.26 -1.32 -1.32; S -1.63 -2.41 -3.01"}, "other site 1": {"energy_over_the_lowest_site_eV": 0.464, "nearest_neighbours_A": "2 S at 2.34, 1 Zr at 2.46", "height_over_the_clean_slab's_outermost_atom_A": -0.23, "most_displaced_atom_of_the_slab": "Zr, by 1.10 Å, with its neighbours 1 Os at 2.46, 3 S at 2.51 Å", "adatom's_Bader_charge_e": 0.05, "adatom's_Hirshfeld_moment_muB": 0.0, "highest_filled_and_lowest_empty_level_at_the_sampled_k_points_from_the_vacuum_eV": {"r²SCAN+rVV10": [-6.1, -5.17]}, "atoms_around_the_adatom_A": "Os 0.00 0.00 0.00; S -2.27 0.17 0.51; S 2.27 0.17 0.52; Zr 0.00 -0.85 -2.30; S 0.00 2.43 0.45; S 0.00 -2.51 -0.13; Zr 1.81 2.03 -1.24; Zr -1.81 2.03 -1.25; S 0.00 1.52 -3.12; Zr 3.69 -0.93 -1.22; Zr -3.70 -0.93 -1.23; S 2.11 -2.07 -2.88; S -2.11 -2.07 -2.88"}}, "in_the_other_searches": {"rev-vdW-DF2": {"lowest site": {"place": "the site above a chalcogen of the lower plane", "nearest_neighbours_A": "3 S at 2.28, 3 Zr at 2.86", "size_of_the_adatom's_moment_muB": 1.16}, "saddle of the easiest hop": {"nearest_neighbours_A": "1 S at 2.26, 1 S at 2.32, 1 S at 2.35, 1 Zr at 2.45", "size_of_the_adatom's_moment_muB": 1.01}}, "PBEsol": {"lowest site": {"place": "the site above a chalcogen of the lower plane", "nearest_neighbours_A": "3 S at 2.26, 3 Zr at 2.85", "size_of_the_adatom's_moment_muB": 1.11}, "saddle of the easiest hop": {"nearest_neighbours_A": "1 S at 2.21, 2 S at 2.33, 1 Zr at 2.46", "size_of_the_adatom's_moment_muB": 0.0}}}, "clean_surface": {"band_edges_on_a_Γ_centred_3x3_mesh_from_the_vacuum_eV": {"r²SCAN+rVV10": [-6.8, -5.26], "HSE06+D3(BJ)": [-7.11, -5.08]}, "the_same_at_the_k_points_of_the_adatom's_runs,_which_can_miss_the_edges": {"r²SCAN+rVV10": [-6.8, -5.27], "HSE06+D3(BJ)": [-7.11, -5.08]}}, "free_atom": {"moment_muB": {"r²SCAN+rVV10": 4.0, "rev-vdW-DF2": 4.0, "PBEsol": 4.0, "HSE06+D3(BJ)": 4.0}}, "notes_on_the_results": {"doubts": ["The separate search in rev-vdW-DF2 and PBEsol gave a lower barrier for hopping in the easiest direction. Its saddle isn't quite r²SCAN+rVV10's, so the difference may be a missed path's, and not the functional's.", "In r²SCAN+rVV10, PBEsol and HSE06+D3(BJ) the spin differs between a site and its saddle. The barrier assumes that it changes freely, and a crossing of the two states elsewhere on the path could lie higher."]}, "run_times": ["r²SCAN+rVV10 scan of a sheet's lattice constant in the DFT code (3 atoms): 15 s on 8 vCPUs (AMD EPYC).", "r²SCAN+rVV10 relaxation of a clean slab (48 atoms): 91 s on 16 vCPUs (AMD EPYC).", "search for sites and paths on the learned potential PET-MAD-S v1.6.0 (49 atoms): 175 s on 8 vCPUs (Intel Xeon).", "r²SCAN+rVV10 single points that steer the search in the DFT code, 4 runs (49 atoms): 17 to 22 s each on one H100.", "search for sites and paths on the learned potential PET-OMat-S v1.0.0, corrected to the DFT points so far, 12 runs (49 atoms): 101 to 250 s each on 8 vCPUs (AMD EPYC, Intel Xeon).", "r²SCAN+rVV10 points that settle a minimum, and its search for lower states, in the DFT code, 2 runs (49 atoms): 36 to 47 s each on one H100.", "r²SCAN+rVV10 points that settle a saddle, and its search for lower states, in the DFT code, 2 runs (49 atoms): 48 to 49 s each on one H100.", "r²SCAN+rVV10 single point of a clean slab, with the search for lower states, in the DFT code (48 atoms): 13 s on one H100.", "r²SCAN+rVV10 states of a free atom in the DFT code (1 atoms): 363 s on 8 vCPUs (AMD EPYC).", "r²SCAN+rVV10 single point of a clean slab, for its band edges, in the DFT code (48 atoms): 8 s on one H200.", "rev-vdW-DF2 scan of a sheet's lattice constant in the DFT code (3 atoms): 20 s on 8 vCPUs (AMD EPYC).", "rev-vdW-DF2 relaxation of a clean slab, 2 runs (48 atoms): 13 to 60 s each on 16 vCPUs (AMD EPYC).", "rev-vdW-DF2 single point of a clean slab, with the search for lower states, in the DFT code (48 atoms): 45 s on 16 vCPUs (AMD EPYC).", "rev-vdW-DF2 states of a free atom in the DFT code (1 atoms): 43 s on 8 vCPUs (AMD EPYC).", "rev-vdW-DF2 points that settle a minimum, and its search for lower states, in the DFT code, 3 runs (49 atoms): 27 to 42 s each on one H100.", "rev-vdW-DF2 points that settle a saddle, and its search for lower states, in the DFT code, 3 runs (49 atoms): 40 to 57 s each on one H100.", "rev-vdW-DF2 single points that steer the search in the DFT code, 2 runs (49 atoms): 16 to 25 s each on one H100.", "PBEsol scan of a sheet's lattice constant in the DFT code (3 atoms): 11 s on 8 vCPUs (AMD EPYC).", "PBEsol relaxation of a clean slab, 2 runs (48 atoms): 12 to 39 s each on 16 vCPUs (AMD EPYC).", "PBEsol single point of a clean slab, with the search for lower states, in the DFT code (48 atoms): 30 s on 16 vCPUs (AMD EPYC).", "PBEsol states of a free atom in the DFT code (1 atoms): 23 s on 8 vCPUs (AMD EPYC).", "PBEsol points that settle a minimum, and its search for lower states, in the DFT code, 2 runs (49 atoms): 26 to 37 s each on one H100.", "PBEsol points that settle a saddle, and its search for lower states, in the DFT code, 2 runs (49 atoms): 41 to 43 s each on one H100.", "PBEsol single points that steer the search in the DFT code (49 atoms): 15 s on one H100.", "HSE06+D3(BJ) single point of a clean slab, with the search for lower states, in the DFT code (48 atoms): 27 s on one H200.", "HSE06+D3(BJ) states of a free atom in the DFT code (1 atoms): 183 s on 8 vCPUs (Intel Xeon).", "HSE06+D3(BJ) single point of a clean slab, for its band edges, in the DFT code (48 atoms): 14 s on one H200.", "HSE06+D3(BJ) single points, with the search for lower states, in the DFT code (49 atoms): 41 s on one H100."]}